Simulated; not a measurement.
{"formula": "LaAgGa3", "space_group": "I-4m2", "property": "optical response and colour of a metal", "method": {"name": "r²SCAN", "program": "dft", "known_error": "In our tests on 21 metals, its reflectance near 633 nm missed the measured one by 4 percentage points in the median, but by 19 to 28 in copper, TiN and AuAl₂, and in an earlier test by 38 in VN."}, "notes": ["The spectrum is that of independent particles, without local fields or spin–orbit coupling. The free electrons' damping isn't calculated, but taken as 0.1 eV. The transitions between bands are smeared by 0.1 eV, and their lifetimes, which would smooth peaks and dips, are left out.", "A reflectance is a flat surface's at normal incidence, and the colour is that of its mirror reflection in daylight. They and ε are means over polarisations. The film is free-standing and has that mean ε, and the sunlight is AM1.5G. The sphere is far smaller than the wavelength, and a value for a range is a mean over photon energy. The dip is the lowest clear local minimum from 390 to 750 nm, and its place is only rough.", "r²SCAN puts the filled d bands of Ag too high, so any transitions from them begin too low, in a true metal by some tenths of an eV. r²SCAN misplaces the f levels of La, so the transitions from or to them are unreliable.", "The lowest plasmon is taken as the first energy at which ε₁ rises through zero with an ε₂ under 2, or under 5 if that zero is sharp. The strongest peak of energy loss can lie far higher. Over 8 eV ε₁ often grazes zero, so the plasmon can be many eV wide, and another zero could have counted. Its energy hasn't been tested against measurement."], "caution": "The crystal's structure or ground state is in some doubt; see the notes after the results.", "structure": {"cell": {"a": 4.338, "c": 10.858}, "sites": [["La", "2a", 0, 0, 0], ["Ag", "2c", 0, 0.5, 0.25], ["Ga", "2d", 0, 0.5, 0.75], ["Ga", "4e", 0, 0, 0.3856]], "relaxed_in": "r²SCAN", "starting_structure": "a guess, made by putting other elements into another crystal's structure, and relaxing or resizing it with learned potentials"}, "values": {"unscreened_plasma_energy_of_free_electrons_eV": 4.43, "least_unscreened_plasma_energy_over_polarisations_eV": 4.04, "polarisation_of_plasmon_and_onset": "across c", "lowest_plasmon_eV": 13.31, "interband_onset_eV": null, "reflectance_percent": {"450 nm": 58, "550 nm": 58, "633 nm": 55, "650 nm": 54}, "permittivity_at_633_nm": {"ε1": 5.3, "ε2": 24}, "dip_in_reflectance": {"wavelength_nm": 740, "reflectance_percent": 54}, "interband_ε2": {"0.5 eV": 21, "0.75 eV": 32, "1 eV": 37, "1.25 eV": 32, "1.5 eV": 24, "2 eV": 25, "3 eV": 16, "5 eV": 7.1}, "colour_CIELAB": {"L*": 80, "a*": -1, "b*": -1, "C*": 2}, "sunlight_absorbed_by_an_opaque_piece_percent": 41, "daylight_through_a_10_nm_film_percent": 17, "width_of_hyperbolic_range_eV": 0.0, "absorption_of_a_small_sphere_in_water_um2_per_um3": {"400 to 700 nm": 12, "700 to 1350 nm": 4.9}, "mean_interband_ε2_from_800_to_2500_nm": 31}, "ground_state": {"method": "r²SCAN", "program": "dft", "energy_above_hull_meV_per_atom": 0, "magnetic_order": "none"}, "notes_on_the_results": {"notes": ["The free electrons' plasma energy is 4.43 eV (4.6 across c and 4.0 along c). The plasmon is given for light polarised across c, where the crystal conducts best. That polarisation's ε₁ first rises through zero at 0.70 eV, but with an ε₂ of 30 that is too damped to count as a plasmon. The lowest zero that is sharp, or has little loss, is the plasmon at 13.31 eV.", "Up to 8 eV, the mean ε₂ of the transitions between bands has a local peak of 38 at 1.0 eV. For light polarised across c, the ε₂ of the transitions between bands is already over 1 at 0.3 eV, the lowest energy that is looked at, so no onset is given. A clear window, in which it stays under 1 just above the plasmon, is looked for only where the plasmon lies under 5 eV.", "At 633 nm, by axis, ε is 9.8 + 24i across c and −3.9 + 24i along c. Depending on the polarisation, it reflects 53% across c and 59% along c, a contrast of 7 points by the unrounded values.", "The absorption of a small sphere of it in water has no strong, clear peak between 0.5 and 5 eV, but rises to 75 μm² per μm³ by 5 eV. The sphere's plasmon needs ε₁ near −3.5 and a small ε₂.", "From 1.41 eV to 2.31 eV, ε₁ is negative for one polarisation and positive for another, and that is the widest of several such stretches. But to count as hyperbolic it has to be larger in size than ε₂ in both, and no such range is 0.05 eV wide. Within that stretch it comes nearest at 2.08 eV, where ε is 7.8 + 28i across c and −4.1 + 21i along c.", "The remaining notes are on the crystal's structure and ground state.", "Learned potentials relaxed some other structures of this formula and put them higher, and DFT didn't calculate them, so one may still be lower."]}, "run_times": {"this_property": ["r²SCAN single point with independent-particle optics (5 atoms, 576 k-points, 42 empty bands, k·p interpolation between the k-points): 4.7 min on 4 vCPUs (AMD EPYC)."]}}